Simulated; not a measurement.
{"formula": "BaYF5", "space_group": "P-1", "property": "relaxed structure and formation energy", "method": {"name": "r²SCAN", "program": "dft", "known_error": "On oxides and halides in our tests, it missed measured formation enthalpies by 0.07 eV per atom and volumes by 1% on average. Its competing phases and elements may have used any of our builds. Put on one zero, their energies agreed within 0.13 meV per atom in nine of ten, but about one magnetic run in fifty ended in another state."}, "notes": ["The hull is built from a list of measured and predicted phases of these elements, in the same method. Most of those were relaxed by a learned potential and then loosely by DFT, which in a few left the potential's cell as it was.", "In our tests the cohesive energies of 22 transition metals missed by 0.4 eV per atom on average, and a compound carries its elements' errors in proportion.", "A label such as Ba1 counts that element's sites, in the structure's order.", "The formation energy is relative to bcc Ba, hcp Y (ferromagnetic in r²SCAN, unlike the real metal; the moments lower that metal by about 40 meV per Y atom) and F₂ molecules.", "The gap of a halide in r²SCAN is typically 25 to 35% too narrow, by our tests."], "caution": "Some of these results are doubtful; see the notes after them.", "values": {"formation_energy_eV_per_atom": -4.355, "energy_above_hull_meV_per_atom": 38, "cohesive_energy_eV_per_atom": 5.86, "band_gap_eV": 7.92, "gap_is_direct": true, "least_direct_gap_eV": 7.92, "density_g_per_cm3": 5.17, "volume_Å3_per_atom": 14.74, "magnetic_order": "none", "dimensions_of_bonding": 3, "is_polar": false, "nearest_neighbours_Å": {"Y–F": 2.16, "Ba–F": 2.48}, "neighbours": {"Ba1": "11 F at 2.64 to 3.01 Å [1 more F at 3.45 Å]", "Ba2": "8 F at 2.48 to 2.74 Å [2 more F at 3.38 to 3.41 Å]", "Ba3": "10 F at 2.55 to 3.28 Å [1 more F at 3.45 Å]", "Y1 and Y2": "8 F at 2.16 to 2.42 Å", "Y3": "9 F at 2.19 to 2.54 Å", "F1, F2, F4, F5, F10 and F11": "2 Y at 2.27 to 2.54 Å and 2 Ba at 2.64 to 2.90 Å", "F3 and F9": "2 Y at 2.23 to 2.30 Å (118 to 143° apart) and 1 Ba at 2.71 to 2.86 Å", "F6 and F8": "1 Y at 2.16 to 2.17 Å and 2 Ba at 2.48 to 2.73 Å", "F7, F14 and F15": "1 Y at 2.19 to 2.29 Å and 3 Ba at 2.55 to 3.06 Å", "F12": "2 Y at 2.28 and 2.38 Å (115° apart) and 1 Ba at 3.01 Å", "F13": "2 Y at 2.27 and 2.30 Å (147° apart) and 1 Ba at 3.28 Å"}, "shortest_distances_of_other_pairs_Å": {"Ba–Ba": 3.84, "Ba–Y": 3.88, "Y–Y": 3.9}, "lowest_mixture_of_other_formulas": [{"formula": "Ba4Y3F17", "space_group": "P1", "share_of_atoms": 0.686, "formation_energy_eV_per_atom": -4.376, "structure_is_from": "the Materials Project"}, {"formula": "BaY2F8", "space_group": "C2/m", "share_of_atoms": 0.314, "formation_energy_eV_per_atom": -4.432, "structure_is_from": "the Materials Project"}], "energy_above_that_mixture_meV_per_atom": 38}, "structure": {"cell": {"a": 7.5, "b": 8.453, "c": 10.826, "alpha": 77.43, "beta": 74.61, "gamma": 71.05}, "sites": [["Ba", "2i", 0.2068, 0.0188, 0.2717], ["Ba", "2i", 0.2667, 0.6606, 0.571], ["Ba", "2i", 0.2853, 0.2831, 0.9065], ["Y", "2i", 0.2179, 0.5134, 0.2427], ["Y", "2i", 0.2363, 0.8352, 0.9239], ["Y", "2i", 0.27, 0.1757, 0.569], ["F", "2i", 0.096, 0.7286, 0.3655], ["F", "2i", 0.1088, 0.0514, 0.0437], ["F", "2i", 0.1031, 0.6394, 0.057], ["F", "2i", 0.1187, 0.411, 0.6933], ["F", "2i", 0.1196, 0.2977, 0.396], ["F", "2i", 0.1289, 0.7617, 0.784], ["F", "2i", 0.1574, 0.9829, 0.5374], ["F", "2i", 0.2057, 0.3225, 0.1436], ["F", "2i", 0.182, 0.0743, 0.7773], ["F", "2i", 0.3434, 0.7361, 0.1267], ["F", "2i", 0.3629, 0.425, 0.4218], ["F", "2i", 0.4913, 0.0843, 0.3906], ["F", "2i", 0.4693, 0.6018, 0.8493], ["F", "2i", 0.4766, 0.945, 0.8983], ["F", "2i", 0.4905, 0.2412, 0.6449]], "relaxed_in": "r²SCAN", "before_relaxation": {"source": "a calculated one from the Alexandria database", "space_group": "P-1", "cell": {"a": 7.581, "b": 8.716, "c": 10.977, "alpha": 78.16, "beta": 75.39, "gamma": 70.1}, "sites": [["Ba", "2i", 0.2103, 0.0213, 0.2735], ["Ba", "2i", 0.253, 0.6576, 0.5656], ["Ba", "2i", 0.2807, 0.2791, 0.9179], ["Y", "2i", 0.2187, 0.519, 0.2399], ["Y", "2i", 0.2428, 0.8345, 0.9272], ["Y", "2i", 0.2674, 0.1632, 0.5798], ["F", "2i", 0.0861, 0.7422, 0.3571], ["F", "2i", 0.1093, 0.0493, 0.0474], ["F", "2i", 0.1097, 0.6417, 0.0521], ["F", "2i", 0.1233, 0.4058, 0.6967], ["F", "2i", 0.1318, 0.3198, 0.4106], ["F", "2i", 0.1501, 0.7719, 0.776], ["F", "2i", 0.1598, 0.981, 0.5346], ["F", "2i", 0.1691, 0.3302, 0.1571], ["F", "2i", 0.1957, 0.0723, 0.7856], ["F", "2i", 0.3488, 0.7362, 0.13], ["F", "2i", 0.401, 0.4625, 0.3862], ["F", "2i", 0.482, 0.0873, 0.3946], ["F", "2i", 0.4885, 0.6105, 0.8691], ["F", "2i", 0.49, 0.9331, 0.9027], ["F", "2i", 0.4947, 0.2312, 0.6347]]}}, "notes_on_the_results": {"notes": ["DFT reaches this structure both by itself and after a learned potential has taken the relaxation's first steps. No distortion of lower symmetry was looked for, except any that an order of spins or orbitals brings, so the crystal may be unstable against one.", "The crystal's relaxation moved far from the starting structure.", "Through its 11 F, Ba1 shares faces with 4 Ba and 1 Y, edges with 1 Ba and 6 Y, and a corner with 1 Y. Through its 8 F, Ba2 shares faces with 2 Ba, edges with 1 Ba and 5 Y, and corners with 2 Ba and 3 Y. Through its 10 F, Ba3 shares faces with 2 Ba and 2 Y, edges with 1 Ba and 4 Y, and corners with 2 Ba and 2 Y. Through its 8 F, Y1 shares edges with 6 Ba and 3 Y, and corners with 2 Ba and 1 Y. Through its 8 F, Y2 shares a face with 1 Ba, edges with 4 Ba and 2 Y, and corners with 3 Ba and 2 Y. Through its 9 F, Y3 shares faces with 2 Ba, edges with 5 Ba and 3 Y, and corners with 1 Ba and 1 Y.", "Another structure of this formula, one from the Materials Project in space group C2/c, lies 30 meV per atom below the crystal. That structure has a formation energy of −4.385 eV per atom and 15.0 Å³ per atom, and is listed with 14 atoms in its primitive cell. On its own mesh of k-points, that structure's gap is 8.2 eV in r²SCAN.", "No moments survive from a start with parallel spins.", "The band gap is direct, at Γ. The valence bands are as high at the zone-boundary point k = (0, 0.5, 0), to within 0.01 eV. Here k is in the reciprocal axes of the conventional cell."]}, "run_times": {"relaxation_and_ground_state": ["The learned potential PET-MAD, first guess at the structure, which DFT may not use (42 atoms): 21 s on 4 vCPUs (AMD EPYC).", "r²SCAN single point, 3 runs (42 atoms): from 15 s (18 k-points, spin-polarised) to 21 s (60 k-points) on 16 vCPUs (Intel Xeon), summing to 57 s.", "r²SCAN relaxation, 2 runs (42 atoms): 22 s (18 k-points, 6 steps) and 26 s (12 k-points, 7 steps) on 16 vCPUs (Intel Xeon).", "r²SCAN single point with band energies, 2 runs (42 atoms, 18 k-points): 19 s (bands at 15 k-points) and 58 s (bands at 93 k-points) on 16 vCPUs (Intel Xeon).", "Together these used 50 vCPU-minutes."]}}